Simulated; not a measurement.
{"title": "Surface group's replacement, on β-Si₃N₄(0001) with 6.0 NH₂ and 6.0 NH per nm²: N₂H₄ replaces a surface NH₂ with NHNH₂, releasing NH₃", "sort": "surface group's replacement", "process": "Steps of this sort occur in a surface's treatment before or during atomic layer deposition. These molecules and this surface are one of many combinations that were calculated for comparison, and need not be a working process.", "equation": "NH₂* + N₂H₄ → NHNH₂* + NH₃", "notation": "A star marks what is bound to the surface.", "surface": "β-Si₃N₄(0001) with 6.0 NH₂ and 6.0 NH per nm²", "molecules": ["N₂H₄, hydrazine", "NH₃, ammonia"], "series": [{"series": "on several surfaces: N₂H₄ replaces a surface NH₂ with NHNH₂, releasing NH₃", "what_changes": "the surface", "here": "β-Si₃N₄(0001) with 6.0 NH₂ and 6.0 NH per nm²"}, {"series": "on β-Si₃N₄(0001) with 6.0 NH₂ and 6.0 NH per nm²: HY replaces a surface NH₂ with Y, releasing NH₃", "what_changes": "the molecule HY", "here": "N₂H₄"}], "method": {"slab": "The slab was cut from the bulk crystal, with five atomic planes. Its lowest layers are held at the bulk's places, and their cut bonds are capped with H. Its top was annealed with the learned potential PET-MAD-S 1.6, and r²SCAN+rVV10 then chose among several forms. The cell has r²SCAN+rVV10's own lattice constants. The crystal's own narrow channels run straight through the slab, to its held back. For this record DFT relaxed all but the 60 held atoms of the slab's 159 (Si₄₅N₆₉H₄₅), in a periodic cell of 13.16 by 13.16 Å at 120° (1.50 nm²) that is 25 Å high. Any DFT that went into making the slab beforehand, as for its lattice constants, was done in our DFT code, another plane-wave PAW code.", "dft": "Plane-wave PAW DFT in VASP 6.6.1, with a cutoff of 500 eV, the Γ point alone, Gaussian smearing of 0.01 eV and a dipole correction. Each gas is one molecule in a box, at the same cutoff. The PAW datasets are VASP's H_GW, N_GW_new and Si, whose projectors are applied in real space on slabs. Structures were converged on r²SCAN+rVV10's own forces, to 0.03 eV/Å unless a doubt says otherwise, by our optimiser, in which a learned potential only chooses the next point. Each energy is then a single point from a fresh start, with its total moment held at a whole number. Where a closed shell on a slab had orbitals that polarise easily, or a narrow gap, a start with opposed moments was tried too, and a triplet if that won, if the gap was narrow or, in r²SCAN+rVV10, if one atom had filled and empty levels close together. A molecule with a small gap was tried at other total moments. Other methods began from r²SCAN+rVV10's moments, and on a slab kept an open shell's total. The lowest state is given, and that search can miss a lower one. The values in HSE06-D3(BJ), rev-vdW-DF2 and RPBE are such single points on r²SCAN+rVV10's structures, and not those methods' own minima or saddles. RPBE has no dispersion term, so can put a state that dispersion binds, as it does a large adsorbed molecule, far too high. Short launches in RPBE start each run, seed its spins, and print the charges of r²SCAN+rVV10's orbitals, which they then hold still. Their energies and forces, of which VASP can warn, aren't used.", "search": "Paths were searched with the potential PET-MAD (PET-MAD-S 1.6, learned from r²SCAN without spin), with D3(BJ) added. From 1 choice of reacting atoms it relaxed 195 poses with the bonds half made, tried to climb from 8 of them to saddles, and drove the bonds from 20 other starts, and found 26 paths, repeats included. A second learned potential made 121 further searches for saddles and relaxed 200 poses of the adsorbed gas. 7 of the lowest paths were then tried in DFT. The record gives one that runs downhill from the gas if there is one, and otherwise the lowest, preferring those without side reactions. Each saddle has a negative curvature in DFT, and was followed down on both sides. A lower path, or another reaction altogether, may exist. Any barrier between the gas and the path's start wasn't searched for in DFT.", "clusters": "A value “on a cluster” is the slab's in HSE06-D3(BJ), plus the named method's less HSE06-D3(BJ)'s on H12N6Si, which is cut from each structure around the reacting atoms, with H on its 5 cut bonds. A gas is its own cluster. Those runs are PySCF's, all-electron and scalar-relativistic (X2C), with density fitting and no counterpoise correction. The functionals are in x2c-TZVPPall with added diffuse functions, and the VV10 and rVV10 terms are evaluated on densities that were converged without them. CCSD(T) is on restricted Hartree–Fock orbitals in x2c-TZVPPall, with a frozen core, and without the empty natural orbitals that MP2 and HSE06 hardly fill. MP2 adds those orbitals and the step to x2c-QZVPPall with diffuse functions, without extrapolating. Whatever the cluster leaves out, such as most of a molecule's binding by dispersion, stays the hybrid's. In six other cases, ωB97M-V's values on a cluster lay a mean 0.07 eV (6%) from its values on the whole slab in our DFT code, mostly binding more, and 0.19 eV (25%) for one adsorption.", "zero_point_terms": "They are harmonic, from the vibrations of 14 atoms at and around the reacting bonds, with all the others held. Each is for r²SCAN+rVV10's own states, and needn't suit a method whose value is between others. DFT's are from central differences of 0.03 Å, which soften the turning of an X–H, so that a free H₂'s or HF's reads up to about 200i cm⁻¹. "}, "known_errors": ["This sort of step hasn't been checked against measurements. Where 17 of our saddles' energies from the gas were set against experiments, mostly for small molecules on silicon and metals, r²SCAN+rVV10 was off by 0.38 eV on average (70% of their mean size), and too low in 16. On the same structures the error was 0.30 eV (55%) in rev-vdW-DF2, 0.28 eV (51%) in RPBE. These checks, and any counts of repeated searches, are from calculations in our DFT code, another code. On our DFT code's structures for 81 cases, VASP's barriers and energies differed from that code's by a mean 0.016 eV in r²SCAN+rVV10 (1.4% of their mean size), by 0.009 eV or less in HSE06-D3(BJ) and RPBE (under 1%), and by 0.031 eV in rev-vdW-DF2 (3%). In the 38 quickest of 64 cases that were repeated whole, r²SCAN+rVV10's values differed by a median 0.013 eV (1%). But three of those searches ended with another path or site, and had values up to fourfold, or 1.5 eV, apart.", "In 97 random steps of this kind, searched with one potential, a second search with twice the tries found a path more than 0.1 eV lower, or one with no barrier, in 16, where barriers averaged 0.9 eV. Three slower ones hadn't ended, and neither search can find a mechanism that wasn't among its routes.", "In our DFT code, a finer k-mesh moved barriers and reaction energies by under 0.01 eV on average (under 1%), and by 0.17 eV at most.", "Energies are electronic ones, extrapolated to no smearing, with no zero-point, thermal or entropy terms and no spin–orbit coupling. They hold for this slab and coverage, and the slab's size wasn't varied for this case."], "doubts": ["Some of these results are doubtful; see the notes after them."], "reacting_bonds": {"site_and_mechanism": "in place of an NH₂ bonded to one Si, with the molecule's hydrogen going straight to the NH₂", "bonds_to_form": ["H162–N134", "Si86–N160"], "bonds_to_break": ["N160–H162"], "bonds_free_to_break_or_stay": ["Si86–N134"]}, "outcome": "Two saddles were found on the path.", "values": [{"quantity": "barrier", "definition": "The energy of saddle 1 less that of the path's start. It's the path's largest rise from a minimum to a later saddle.", "eV": null}, {"quantity": "saddle's energy from the gas", "definition": "The energy of saddle 1 less that of the reactants apart. It's negative where the saddle lies below the gas's level.", "eV": null}, {"quantity": "reverse barrier", "definition": "The energy of saddle 1 less that of the path's end. It's the largest such rise on the way back from the path's end.", "eV": null}, {"quantity": "adsorption energy", "definition": "The energy of the path's start less that of the reactants apart. It's negative where the gas binds, before it reacts. Only places near the reacting sites were searched.", "eV": {"r²SCAN+rVV10": -0.42, "CCSD(T) on a cluster": -0.38, "HSE06-D3(BJ)": -0.39, "rev-vdW-DF2": -0.36, "RPBE": 0.02, "ωB97M-V on a cluster": -0.37}, "agreement": "The slab's 3 methods with dispersion agree on the sign, and span 0.06 eV, or 14% of r²SCAN+rVV10's value.", "zero_point_term_to_add_eV": {"r²SCAN+rVV10": 0.05}}, {"quantity": "reaction energy", "definition": "The energy of the products apart less that of the reactants apart. It's negative where the step releases energy. The surface after was relaxed from this path's end, and may not be in its lowest form.", "eV": {"r²SCAN+rVV10": 0.06, "CCSD(T) on a cluster": 0.07, "HSE06-D3(BJ)": 0.11, "rev-vdW-DF2": 0.06, "RPBE": 0.22, "ωB97M-V on a cluster": 0.09}, "agreement": "The slab's 3 methods with dispersion agree on the sign, and span 0.05 eV. RPBE, without dispersion, has the same sign as r²SCAN+rVV10.", "zero_point_term_to_add_eV": {"r²SCAN+rVV10": -0.05}}, {"quantity": "reaction energy to the lowest product found", "definition": "The same equation's energy, to the lowest product of a separate search over sites and conformers, which a learned potential proposed and DFT relaxed. No path to that product was calculated. This case's series take this value. Its route or site, before it relaxed: in place of an NH₂ bonded to one Si, with the molecule's hydrogen going straight to the NH₂. In it Si86 is bonded to N97, N95, N160 and N80; N160 is bonded to H163, N161 and Si86.", "eV": {"r²SCAN+rVV10": -0.1, "HSE06-D3(BJ)": -0.07, "rev-vdW-DF2": -0.1, "RPBE": 0.13}, "agreement": "The slab's 3 methods with dispersion agree on the sign, and span 0.03 eV. RPBE, without dispersion, has the opposite sign to r²SCAN+rVV10."}, {"quantity": "reaction energy before anything leaves", "definition": "The energy of the path's end less that of the reactants apart.", "eV": {"r²SCAN+rVV10": -0.29, "CCSD(T) on a cluster": -0.23, "HSE06-D3(BJ)": -0.22, "rev-vdW-DF2": -0.22, "RPBE": 0.33, "ωB97M-V on a cluster": -0.21}, "agreement": "The slab's 3 methods with dispersion agree on the sign, and span 0.07 eV, or 24% of r²SCAN+rVV10's value. RPBE, without dispersion, has the opposite sign to r²SCAN+rVV10.", "zero_point_term_to_add_eV": {"r²SCAN+rVV10": 0.03}}, {"quantity": "desorption energy of what leaves", "definition": "The energy of the products apart less that of the path's end. It includes the surface's relaxation afterwards, and no barrier to it was searched for.", "eV": {"r²SCAN+rVV10": 0.35, "CCSD(T) on a cluster": 0.3, "HSE06-D3(BJ)": 0.33, "rev-vdW-DF2": 0.28, "RPBE": -0.11, "ωB97M-V on a cluster": 0.3}, "agreement": "The slab's 3 methods with dispersion agree on the sign, and span 0.07 eV, or 20% of r²SCAN+rVV10's value. RPBE, without dispersion, has the opposite sign to r²SCAN+rVV10.", "zero_point_term_to_add_eV": {"r²SCAN+rVV10": -0.08}}], "notes": ["No rate is given, since the barrier or the vibrations that were calculated don't support one.", "HSE06-D3(BJ)'s exact exchange is on VASP's coarser grid (PRECFOCK = Fast). "], "states": {"about": "All of these are r²SCAN+rVV10's, unless a key names another method. An atom's number is its place in the cell, and a bonded neighbour is any atom within about 1.3 times the sum of the covalent radii, which at a saddle can be a mere contact. Energies count from the surface before the step, with any arriving gas far away. An imaginary wavenumber is from DFT's curvature along a direction that the optimiser's model gave, so its size is roughly a lower limit. Stiff vibrations are the harmonic ones above 1300 cm⁻¹, of the atoms around the reacting bonds alone. A slab's gap and edges are those of the whole thin slab at its k-points, surface states and underside included, so they aren't the material's own. Where a molecule has no bound empty level, its LUMO is a state of its box. The dipole is the whole cell's, and is positive where its positive end is on top. Bader's charges are from VASP's smooth valence density, in basins that critic2 found, and in tests lay up to 0.23 e from those of our DFT code (about 6% of Si's, and 10% of H's). ", "in_order": [{"state": "the surface before the step", "is": "a minimum", "lengths_Å": {"Si86–N134": 1.73}, "stiff_vibrations_per_cm": [1526, 3390, 3502, 3603], "bonded_neighbours_Å": {"Si86": "N97 1.71, N95 1.73, N134 1.73, N80 1.73", "N134": "H140 1.01, H137 1.01, Si86 1.73"}, "bader_charges_e": {"Si86": 3.1, "N134": -1.67}, "gap_eV": {"r²SCAN+rVV10": 3.7, "HSE06-D3(BJ)": 4.14}, "band_edges_from_the_vacuum_eV": {"r²SCAN+rVV10": {"highest_filled": -4.24, "lowest_empty": -0.54}, "HSE06-D3(BJ)": {"highest_filled": -4.86, "lowest_empty": -0.72}}, "dipole_e_Å": 0.75}, {"state": "the arriving gas", "is": "a molecule of N₂H₄", "lengths_Å": {"N160–H162": 1.02}, "stiff_vibrations_per_cm": [1328, 1666, 1680, 3418, 3430, 3524, 3530], "bonded_neighbours_Å": {"N160": "H163 1.01, H162 1.02, N161 1.43", "H162": "N160 1.02"}, "bader_charges_e": {"N160": -0.81, "H162": 0.4}, "homo_lumo_gap_eV": {"r²SCAN+rVV10": 5.76, "HSE06-D3(BJ)": 6.31}}, {"state": "the path's start", "is": "a minimum", "energy_eV": -0.42, "lengths_Å": {"H162–N134": 2.98, "Si86–N160": 4.24, "N160–H162": 1.02, "Si86–N134": 1.74}, "bonded_neighbours_Å": {"Si86": "N97 1.71, N95 1.72, N134 1.74, N80 1.74", "N134": "H137 1.01, H140 1.02, Si86 1.74", "N160": "H163 1.02, H162 1.02, N161 1.44", "H162": "N160 1.02"}, "bader_charges_e": {"Si86": 3.1, "N134": -1.64, "N160": -0.81, "H162": 0.4, "sum over the atoms from the gas": -0.01}, "gap_eV": {"r²SCAN+rVV10": 3.8, "HSE06-D3(BJ)": 4.29}, "dipole_e_Å": 0.44}, {"state": "saddle 1", "is": "a saddle", "lengths_Å": {"H162–N134": 1.07, "Si86–N160": 2.31, "N160–H162": 1.59, "Si86–N134": 1.84}, "angles_deg": {"N160–H162–N134": 128, "Si86–N134–H162": 95, "H162–N160–Si86": 66, "N134–Si86–N160": 70}, "imaginary_wavenumber_per_cm": 311, "bonded_neighbours_Å": {"Si86": "N97 1.70, N95 1.72, N134 1.84, N80 1.86, N160 2.31", "N134": "H137 1.02, H140 1.04, H162 1.07, Si86 1.84", "N160": "H163 1.02, N161 1.46, Si86 2.31", "H162": "N134 1.07"}, "bader_charges_e": {"Si86": 3.06, "N134": -1.63, "N160": -0.99, "H162": 0.55}, "gap_eV": {"r²SCAN+rVV10": 2.9, "HSE06-D3(BJ)": 3.45}, "dipole_e_Å": 0.48}, {"state": "intermediate 1", "is": "a minimum", "energy_eV": 1.41, "lengths_Å": {"H162–N134": 1.02, "Si86–N160": 1.88, "N160–H162": 2.43, "Si86–N134": 2.01}}, {"state": "saddle 2", "is": "a saddle", "energy_eV": 1.54, "lengths_Å": {"H162–N134": 1.01, "Si86–N160": 1.82, "N160–H162": 2.73, "Si86–N134": 2.53}, "angles_deg": {"N160–H162–N134": 67, "Si86–N134–H162": 112, "H162–N160–Si86": 82, "N134–Si86–N160": 69}, "bonded_neighbours_Å": {"Si86": "N97 1.72, N95 1.74, N80 1.81, N160 1.82", "N134": "H162 1.01, H140 1.01, H137 1.02", "N160": "H163 1.01, N161 1.44, Si86 1.82", "H162": "N134 1.01"}, "bader_charges_e": {"Si86": 3.04, "N134": -1.29, "N160": -1.14, "H162": 0.41}, "gap_eV": {"r²SCAN+rVV10": 3.68, "HSE06-D3(BJ)": 4.15}, "dipole_e_Å": 0.61}, {"state": "the path's end", "is": "a minimum", "energy_eV": -0.29, "lengths_Å": {"H162–N134": 1.01, "Si86–N160": 1.76, "N160–H162": 3.59, "Si86–N134": 4.56}, "bonded_neighbours_Å": {"Si86": "N97 1.70, N95 1.72, N80 1.72, N160 1.76", "N134": "H162 1.01, H137 1.02, H140 1.03", "N160": "H163 1.02, N161 1.48, Si86 1.76", "H162": "N134 1.01"}, "bader_charges_e": {"Si86": 3.09, "N134": -1.34, "N160": -1.21, "H162": 0.42}, "gap_eV": {"r²SCAN+rVV10": 3.79, "HSE06-D3(BJ)": 4.26}, "dipole_e_Å": 0.58}, {"state": "the surface after the step", "is": "a minimum", "lengths_Å": {"Si86–N160": 1.75}, "stiff_vibrations_per_cm": [1429, 1629, 3378, 3456, 3473, 3496], "bonded_neighbours_Å": {"Si86": "N97 1.71, N80 1.72, N95 1.72, N160 1.75", "N160": "H163 1.02, N161 1.48, Si86 1.75"}, "bader_charges_e": {"Si86": 3.09, "N160": -1.22}, "gap_eV": {"r²SCAN+rVV10": 3.78, "HSE06-D3(BJ)": 4.23}, "band_edges_from_the_vacuum_eV": {"r²SCAN+rVV10": {"highest_filled": -4.38, "lowest_empty": -0.6}, "HSE06-D3(BJ)": {"highest_filled": -5.0, "lowest_empty": -0.77}}, "dipole_e_Å": 0.64}, {"state": "the leaving gas", "is": "a molecule of NH₃", "lengths_Å": {"H162–N134": 1.01}, "stiff_vibrations_per_cm": [1662, 1663, 3447, 3568, 3570], "bonded_neighbours_Å": {"N134": "H137 1.01, H162 1.01, H140 1.01", "H162": "N134 1.01"}, "bader_charges_e": {"N134": -1.21, "H162": 0.41}, "homo_lumo_gap_eV": {"r²SCAN+rVV10": 6.21, "HSE06-D3(BJ)": 6.75}}]}, "structures": {"about": "Positions in Å of the reacting groups and the atoms that hold them, with the vacuum along +z. The slab is periodic in its plane, so two bonded atoms may be printed a cell apart. The minima and saddles are r²SCAN+rVV10's.", "the path's start": "N80 1.96 8.98 11.55; Si86 1.54 9.81 13.02; N95 2.20 11.39 13.17; N97 -0.16 10.01 12.94; N134 1.88 8.97 14.50; H137 2.86 8.94 14.77; H140 1.57 8.01 14.46; N160 -0.32 10.41 16.79; N161 1.01 10.97 16.73; H162 -0.27 9.44 16.51; H163 -0.86 10.89 16.07; H164 1.58 10.40 16.11; H165 1.40 10.90 17.67", "saddle 1": "N80 1.93 8.99 11.64; Si86 1.48 9.86 13.22; N95 2.21 11.41 13.19; N97 -0.20 9.97 12.94; N134 2.34 8.67 14.34; H137 3.35 8.79 14.36; H140 2.13 7.70 14.01; N160 0.78 10.16 15.40; N161 1.63 11.06 16.17; H162 1.77 8.93 15.21; H163 -0.15 10.56 15.51; H164 2.51 11.15 15.65; H165 1.87 10.62 17.05", "saddle 2": "N80 1.93 8.98 11.67; Si86 1.48 9.80 13.22; N95 2.24 11.37 13.19; N97 -0.19 10.05 12.87; N134 3.29 8.51 14.42; H137 3.99 7.97 13.94; H140 2.63 7.89 14.89; N160 1.06 9.56 14.97; N161 1.81 10.28 15.98; H162 3.75 9.07 15.13; H163 0.12 9.91 15.08; H164 2.52 10.85 15.52; H165 2.28 9.62 16.59", "the path's end": "N80 1.96 8.97 11.55; Si86 1.53 9.81 12.99; N95 2.18 11.39 13.19; N97 -0.16 10.00 12.91; N134 4.49 7.64 15.70; H137 4.33 6.66 15.46; H140 3.68 8.16 15.33; N160 1.97 8.96 14.46; N161 1.45 9.74 15.61; H162 4.49 7.73 16.71; H163 1.48 8.07 14.47; H164 1.84 10.67 15.47; H165 1.94 9.38 16.43"}, "notes_on_the_results": {"doubts": ["Another proposed path, which might be lower, came to nothing in DFT. It reacted in another way first."]}, "run_times": ["search for the step's paths with the learned potential PET-MAD and D3(BJ) (165 atoms): 4,610 s on 16 vCPUs (Intel Xeon).", "first guesses at the step's saddles with the learned potential PET-MAD and D3(BJ) (165 atoms): 612 s on 16 vCPUs (AMD EPYC).", "searches for saddles and their ends with a learned potential, and not DFT, 3 runs (165 atoms): 6 to 481 s each on one shared H100.", "relaxations with a learned potential, and not DFT, 2 runs (161 to 165 atoms): 27 to 43 s each on one shared H100.", "checks of the proposed structures with the learned potential PET-MAD and D3(BJ), 2 runs (165 atoms): 51 to 349 s each on 8 vCPUs (AMD EPYC, Intel Xeon).", "search for the lowest product with the learned potential PET-MAD and D3(BJ) (165 atoms): 864 s on 16 vCPUs (Intel Xeon).", "single points of a molecule or a capped cluster in HSE06-D3(BJ), ωB97M-V, r²SCAN+rVV10, in a triple-zeta basis, in PySCF, 8 runs (4 to 19 atoms): 8 to 111 s each on 8 vCPUs (AMD EPYC, Intel Xeon).", "CCSD(T) of a molecule or a capped cluster in a triple-zeta basis, with MP2 in a quadruple-zeta one, in PySCF, 4 runs (4 to 15 atoms): 7 to 143 s each on 8 vCPUs (Intel Xeon).", "CCSD(T) of a molecule or a capped cluster in a triple-zeta basis, with MP2 in a quadruple-zeta one, in PySCF, 4 runs (19 atoms): 216 to 357 s each on 16 vCPUs (AMD EPYC, Intel Xeon)."]}